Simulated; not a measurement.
{"title": "Diffusion of Ag through NiSi₂, by Ni vacancies", "series": ["Ag in silicides, on a metal's site", "Guests in NiSi₂, on the Ni site"], "method": "Plane-wave PAW DFT in our DFT code, in a neutral periodic cell of the ideal crystal, of fixed size, at 0 K, with no zero-point energy or spin–orbit coupling. The learned potential PET-MAD-S 1.6 proposed starting structures, and gives none of the values. r²SCAN relaxed them with quicker settings: a 2×2×2 k-mesh, a smearing of 0.2 eV, coarser grids, larger cores for a host's late metals, and plane waves that fade out around 390 eV. r²SCAN's energies are single points at those structures, on a 5×5×5 mesh (interpolated from a coarser one) with that cutoff at 510 eV and a search for lower electronic and magnetic states, and are extrapolated from a smearing of 0.1 eV to none. PBEsol, RPBE and optB86b-vdW gave single points on the coarse mesh, with spin only where r²SCAN has moments and with those structures stretched to each one's own lattice, and take r²SCAN's correction for the mesh.", "search": "The potential found 26 forms and tried 119 paths between them. r²SCAN then made 19 relaxations, screened the saddles that could matter by single points, and made 10 climbing-image elastic bands, from bent starts. No saddle's vibrations were calculated. The search allows one vacancy, within 6.9 Å of the guest, and at most one host atom on a wrong site, so it leaves out clusters of vacancies. This is diffusion through the perfect lattice, while in a real film grain boundaries are often much faster.", "definitions": "The migration barrier is the highest saddle of the lowest path found on which the guest can travel without end, over the defect's lowest form. The pair has to travel as a whole, so the vacancy must also get round the guest, or leave it and come back. A binding energy is positive where the two attract. The activation energies are the highest saddle over the lone guest on its site, with and without the cost of making the vacancy, and hold at low temperature while few guests are paired. But where a vacancy costs less than the binding energy, most guests on these sites are paired in equilibrium, so the one with equilibrium vacancies counts from the pair, and equals the migration barrier. Clusters aren't allowed for. A guest that prefers another sort of site has to pay that difference too. A removed host atom goes to a reservoir at either of two limits. Each is where the host meets that pure element (face-centred cubic Ni; diamond-cubic Si) or, if that comes first, where the other element's vacancies cost nothing. Each method has its own limits, which are named as in r²SCAN. These are outer bounds, which ignore antisites, the host's other compounds and any that the guest would form. A relaxation volume is by how much the defect would swell a free crystal, and directions are on the conventional cell's three axes.", "known_errors": "Against measurements, the main method's activation energies with equilibrium vacancies, taken at a pure element's chemical potential or midway between the two and not at these records' narrower limits, were 51% off on average (2.25 eV, and at worst 101% too high, for Mo in MoSi₂) for 10 cases in TiC, ZrC, NbC, NiAl, MoSi₂, TiSi₂, CoSi₂ and TiN, and 9 were too high. That misses our mark for the values. The other functionals erred alike. The cell's size and the search's limits explain a part. The rest, which wasn't tested, is probably that real samples are off stoichiometry, and diffuse by clusters of defects or along boundaries. So diffusion in a real film may be many decades faster. The barrier wasn't checked apart from the other terms. In tests, a final mesh 1.6 times as dense moved 9 barriers by 0.01 eV on average (0.4% of their size, and 0.03 eV at most), and 21 vacancies' formation energies by 0.03 eV on average (1.4% of their size, and 0.13 eV at most). Cells of twice the size moved 14 barriers by 0.09 eV on average (3.0% of their size, and 0.39 eV at most), and 12 vacancies' formation energies by 0.07 eV on average (2.3% of their size, and 0.29 eV at most). VASP in our DFT code's place moved 7 barriers by 0.01 eV on average (0.3% of their size, and 0.02 eV at most), and 4 vacancies' formation energies by 0.01 eV on average (0.3% of their size, and 0.02 eV at most). The search can miss a lower path or form. Of 53 routes that a test searched again, twice as hard and with other potentials, 4 ended with a saddle or a resting form over 0.1 eV lower, and 2 with one that much higher, by up to 23% of the barrier. Binding energies are less sure in proportion. The denser mesh moved 7 of them by 0.03 eV on average (9% of their size, and 0.06 eV at most), and the larger cells moved 10 by 0.04 eV (10%, and 0.14 eV at most).", "doubts": ["Some of these results are doubtful; see the notes after them."], "host": {"name": "NiSi₂", "structure": "fluorite", "space_group": "Fm-3m (225)", "r²SCAN lattice constants, Å": [5.386, 5.386, 5.386], "r²SCAN bulk modulus, GPa": 161, "supercell": "192 sites, at least 15.23 Å from their images", "formation energy, eV per atom": {"r²SCAN": -0.35, "PBEsol": -0.45, "RPBE": -0.31, "optB86b-vdW": -0.33}, "r²SCAN mean Bader charges, e": {"Ni": -0.97, "Si": 0.49}, "r²SCAN chemical potentials, in eV from the pure elements'": {"Ni-rich (where Si vacancies cost nothing)": {"Ni": -0.71, "Si": -0.17}, "Si-rich": {"Ni": -1.05, "Si": 0.0}}}, "values": {"migration barrier, eV": {"r²SCAN": 3.7, "PBEsol": 3.4, "RPBE": 3.11, "optB86b-vdW": 3.16}, "vacancy's formation energy, eV": {"against pure Ni": {"r²SCAN": 2.5, "PBEsol": 2.41, "RPBE": 2.22, "optB86b-vdW": 2.18}, "Ni-rich (where Si vacancies cost nothing)": {"r²SCAN": 1.78, "PBEsol": 2.41, "RPBE": 2.22, "optB86b-vdW": 2.18}, "Si-rich": {"r²SCAN": 1.45, "PBEsol": 1.05, "RPBE": 1.28, "optB86b-vdW": 1.2}}, "activation energy with equilibrium vacancies, eV": {"Ni-rich (where Si vacancies cost nothing)": {"PBEsol": 4.96, "RPBE": 4.47, "optB86b-vdW": 4.51}, "Si-rich": {"PBEsol": 3.61, "RPBE": 3.53, "optB86b-vdW": 3.52}}, "r²SCAN binding energy of a pair 6.6 Å apart, partly with the quicker settings, eV": 0.07, "the path's highest hop that moves the guest": {"in which": "the guest moves 2.27 Å", "its top over the lowest pair, eV": {"r²SCAN": 3.48, "PBEsol": 3.17, "RPBE": 2.98, "optB86b-vdW": 2.97}}, "directions": "That barrier is for travel in all three dimensions."}, "rates": {"about": "Each is log₁₀ of a rate in s⁻¹, as ν exp(−E/kT) with that functional's energy. ν is 6.1 THz, the frequency in a sine-shaped well of the limiting hop's r²SCAN height, length and mass. That leaves out the entropy and the number of equivalent hops, which can add two or more decades, and an error of 0.1 eV is 0.75 decades at 400 °C.", "one pair's passages over the highest saddle": {"100 °C": {"r²SCAN": -37.2, "PBEsol": -33.2, "RPBE": -29.2, "optB86b-vdW": -29.9}, "400 °C": {"r²SCAN": -14.9, "PBEsol": -12.7, "RPBE": -10.5, "optB86b-vdW": -10.9}, "800 °C": {"r²SCAN": -4.6, "PBEsol": -3.2, "RPBE": -1.8, "optB86b-vdW": -2.1}}}, "the lowest form, in r²SCAN": {"form": "The guest is on a site of Si, 0.3 Å from its centre. Empty or shared site: Ni (2.0 Å from the guest). An atom of Si (2.5 Å from the guest) stands on a site of Ni.", "guest's nearest atoms' distances, Å": {"Si": [2.52, 2.53, 2.53, 2.55, 2.81, 2.9, 2.9], "Ni": [2.58, 2.58]}, "guest's Bader charge, e": -0.17, "guest's Bader volume, Å³": 17.0, "guest's moment, μB": 0.0, "relaxation volume, Å³": 6.0, "atoms around the guest (x y z from it, Å)": "Si -0.14 -2.52 0.17; Si -0.14 0.17 -2.52; Si 1.25 1.56 1.56; Si 2.55 0.04 0.04; Ni -1.58 -1.26 1.60; Ni -1.58 1.60 -1.26; Si -2.80 0.17 0.17; Si -0.21 0.11 2.89; Si -0.21 2.89 0.11; Si -0.08 -2.42 -2.42"}, "the highest saddle, in r²SCAN": {"on a hop in which": "an atom of Ni moves 2.88 Å", "that atom's nearest atoms' distances, Å": {"Si": [2.02, 2.15, 2.18], "Ag": [2.44]}, "guest's nearest atoms' distances, Å": {"Si": [2.43, 2.51, 2.58, 2.63, 2.79, 2.8, 2.99], "Ni": [2.44]}, "guest's Bader charge, e": -0.23, "guest's Bader volume, Å³": 17.0, "guest's moment, μB": 0.0, "relaxation volume, Å³": 14.7, "atoms around the guest (x y z from it, Å)": "Si 1.18 1.45 1.55; Ni -1.86 -1.58 -0.07; Si 2.51 -0.06 -0.01; Si -0.21 0.04 -2.57; Ni -1.66 1.52 -1.34; Si 0.05 -2.63 -0.02; Si -0.36 -0.10 2.76; Si -0.28 2.78 0.05; Si -2.98 0.26 0.09"}, "path": {"about": "Energies here are r²SCAN's with the quicker settings, over form A, which is the lowest with the final ones. These hops can be repeated without end, and each round advances the guest by 1.9 Å along [1 -1 0] on average.", "forms": {"A": {"energy, eV": 0.0, "form": "The guest is on a site of Si, 0.3 Å from its centre. Empty or shared site: Ni (2.0 Å from the guest). An atom of Si (2.5 Å from the guest) stands on a site of Ni."}, "B": {"energy, eV": 2.6, "form": "The guest is on a site of Si, 0.18 Å from its centre. Empty or shared sites: Ni (2.2 Å from the guest), Ni (2.3 Å from the guest). An atom of Si (2.5 Å from the guest) stands on a site of Ni. An atom of Ni (2.5 Å from the guest) lies off the sites, 2.26 Å from an atom of Si."}, "C": {"energy, eV": 0.89, "form": "The guest is on a site of Ni, 0.16 Å from its centre. Empty or shared site: Si (2.2 Å from the guest). An atom of Si (3.6 Å from the guest) stands on a site of Ni."}, "D": {"energy, eV": 0.83, "form": "The guest is on a site of Ni, 0.03 Å from its centre. Empty site: Ni (3.8 Å from the guest)."}, "E": {"energy, eV": 3.4, "form": "The guest lies off the sites, 1.85 Å from the nearest. Empty sites: Ni (2.3 Å from the guest), Ni (2.3 Å from the guest)."}}, "hops": [{"from": "A", "to": "B", "in which": "an atom of Ni moves 2.88 Å", "top, eV": 3.7}, {"from": "B", "to": "A", "in which": "an atom of Ni moves 2.88 Å", "top, eV": 3.7}, {"from": "A", "to": "C", "in which": "the guest moves 1.88 Å", "top, eV": 1.04}, {"from": "C", "to": "D", "in which": "an atom of Si moves 1.95 Å", "top, eV": 1.47}, {"from": "D", "to": "E", "in which": "the guest moves 2.27 Å", "top, eV": 3.42}, {"from": "E", "to": "D", "in which": "the guest moves 2.27 Å", "top, eV": 3.42}, {"from": "D", "to": "C", "in which": "an atom of Si moves 1.95 Å", "top, eV": 1.47}, {"from": "C", "to": "A", "in which": "the guest moves 1.88 Å", "top, eV": 1.04}]}, "notes_on_the_results": {"doubts": ["A host atom's hop limits the path, and atoms can take wrong sites well under its top. Cycles with two host atoms on wrong sites weren't tried, so the barrier is an upper bound.", "The host's atoms are arranged otherwise in the lowest pair than round the lone vacancy. The other methods take r²SCAN's choice for each, which may itself make their binding energies differ."]}, "run_times": ["r²SCAN relaxation of the perfect supercell, in our DFT code (192 atoms): 103 s on 16 vCPUs (AMD EPYC).", "r²SCAN single points at the full cutoff, on the fine mesh with a search for lower electronic states, and on the coarse mesh, in our DFT code, 9 runs (191 to 192 atoms): 63 to 70 s each on one H100.", "single points in PBEsol, RPBE, optB86b-vdW, in our DFT code, 4 runs (191 to 192 atoms): 13 to 52 s each on one H100.", "relaxations of a reference crystal or molecule in each functional, in our DFT code, 8 runs (1 to 8 atoms): 6 to 19 s each on 8 vCPUs (AMD EPYC).", "a search for forms and paths with the learned potential PET-MAD-S 1.6, which only proposes structures (191 atoms): 4,139 s on 16 vCPUs (AMD EPYC).", "a stretch of the search for the lowest path, which is many r²SCAN relaxations and elastic bands, in our DFT code (191 atoms): 268 s on one H100.", "a search for single sites' forms with the learned potential PET-MAD-S 1.6, which only proposes structures, 2 runs (191 to 192 atoms): 261 to 350 s each on 8 vCPUs (AMD EPYC).", "r²SCAN relaxations of one site, in our DFT code, 2 runs (191 to 192 atoms): 123 to 213 s each on 8 vCPUs (AMD EPYC, AMD EPYC 9755)."]}